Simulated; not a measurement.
{"material": "amorphous Ge₁₂Te₅₁Se₃₇", "family": "selector and phase-change alloys", "design": {"base": "Te", "second": "Se", "second_percent": 37, "third": "Ge", "third_percent": 12, "fourth": null, "fourth_percent": 0}, "nominal_atomic_percent": {"Ge": 12.0, "Se": 37.0, "Te": 51.0}, "method": "One cell of this glass, which learned potentials quenched from the melt and DFT then relaxed. One cell's values scatter about the glass's. The melts were cooled under a load, which was chosen to bring six trial glasses near their measured densities. So fast a quench leaves more disorder than a real glass has, and the composition may really crystallise or unmix. The cells were relaxed in r²SCAN+rVV10 at one k-point, without spin, first by VASP and then more tightly by our DFT code, which moved this cell's atoms by up to 1.37 Å. The density, the neighbours, the spectrum and HSE06's levels are our DFT code's, of the cells as it left them. The moduli, the formation energy and any dielectric constant are VASP's, of the cells as VASP had left them. A cell counts as relaxed if no force is over 0.15 eV/Å. A learned potential proposes how the ions follow a strain or a field, and directions in which it slides are pinned. That can leave one cell's modulus a fifth too high. The moduli are Voigt's averages, an upper bound. Neighbours are counted within 0.4 Å of the sum of their covalent radii but not across four-membered rings, and their means are over the atoms. The mean bond length averages each kind of bond's median. The formation energy is from the elements' crystals and molecules, whose runs had their own cutoff and k-meshes, with no correction. The electrons' responses are plain r²SCAN's. The spectrum is our DFT code's, of independent electrons on a 2×2×2 mesh, with the empty bands raised by HSE06's shift. Tauc's line is fitted where α is 100,000 to 400,000 per cm. The index is at 1550 nm, from that spectrum alone. The index leaves out the defects' absorption, below the Tauc gap or under 0.25 eV in r²SCAN. From that cut up to the foot of the range of Tauc's fit, or to 0.2 eV above the cut if that is higher, ε₂ is capped by a curve of Tauc's form, (1 − cut/E)², which is scaled to meet the spectrum there, so that ε₂ falls to zero with no step. That shape is a choice. The cut, and the share of ε₂ that the cap keeps, are the whole glass's. A nearly gapless cell's index can be a fifth from the others'. The gap between a cell's HSE06 levels is left out where its gap at Γ in r²SCAN+rVV10 is under 0.25 eV, as such a cell may have a lower state with spin.", "check_against_measurements": {"summary": "Against measurements on chalcogenide films and glasses, this method's mean error, and its root-mean-square error in a change, were: density 3% low and 4% (32 cases, and 1 with no value); Young's modulus 14% low and 20% (32 cases); index 7% high and 11% (18 cases); dielectric constant κ 4% high and 24% (8 cases, and 2 with no value); Tauc gap 22% low and 29% (27 cases). Over amorphous materials of all sorts, they were 1% high and 2% for 50 bond lengths, and 1% high and 13% for 53 coordination numbers. Between like materials the Tauc gap did no better than predicting no change. There were too few cases to judge dielectric constant κ. No formation energy or thermal conductivity was compared. The check didn't have the cap on the spectrum, or our DFT code's relaxation, spectra and levels, so the errors with those are untested.", "properties": {"density": {"bar": "met", "least_change_taken_as_resolved": "10%"}, "Young's modulus": {"bar": "missed, with an error in a change of 20%, against a bar of 13% and 44% for predicting no change", "least_change_taken_as_resolved": "22%"}, "refractive index": {"bar": "missed, with an error in a change of 11%, against a bar of 3.5% and 22% for predicting no change", "least_change_taken_as_resolved": "13%"}, "mean bond length": {"bar": "missed, with an error in a change of 2.7% among films, against a bar of 2% and 22% for predicting no change", "least_change_taken_as_resolved": "4%"}, "mean coordination number": {"bar": "missed, with an error in a change of 13% (15% among films), against a bar of 10% and 69% for predicting no change", "least_change_taken_as_resolved": "17%"}}, "failed": {"Tauc gap, between like materials": "an error in a change of 29%, against a bar of 9% and 24% for predicting no change"}}, "atoms_in_the_cell": {"Ge": 12, "Se": 37, "Te": 51}, "density_g_per_cm3": 5.055, "youngs_modulus_gpa": null, "mean_coordination": 2.3, "mean_bond_length_angstrom": 2.582, "formation_energy_ev_per_atom": 0.001, "refractive_index": 3.529, "tauc_gap_ev": 0.853, "bulk_modulus_gpa": null, "shear_modulus_gpa": null, "hse06_gap_between_levels_at_gamma_ev": null, "failures": ["It gave no response to a field. As VASP had left it, its gap in r²SCAN is under 0.25 eV, which is too narrow for a finite field."], "structure_from_the_learned_potential": {"cubic_cell_side_angstrom": 15.003, "positions_angstrom": {"Ge": [[0.06, 13.757, 2.922], [2.311, 0.917, 9.09], [3.636, 13.496, 3.521], [4.702, 1.082, 14.43], [5.642, 8.288, 12.111], [4.704, 6.492, 3.179], [3.094, 10.691, 12.05], [2.953, 14.556, 11.726], [8.499, 8.884, 10.941], [1.851, 4.474, 10.174], [4.797, 14.803, 6.743], [9.382, 2.194, 8.447]], "Se": [[4.566, 9.73, 13.665], [8.04, 2.056, 10.443], [8.927, 4.356, 7.53], [2.424, 14.702, 7.078], [4.272, 1.038, 10.41], [5.837, 1.775, 7.458], [4.211, 12.612, 11.219], [8.455, 6.469, 1.146], [6.293, 9.212, 10.02], [6.107, 8.478, 3.394], [3.049, 11.843, 5.119], [0.946, 11.888, 1.779], [9.741, 3.755, 1.785], [6.685, 0.153, 13.388], [5.719, 12.845, 7.776], [1.618, 3.481, 12.343], [4.415, 5.871, 0.963], [4.563, 1.664, 1.662], [0.995, 11.135, 13.013], [8.183, 11.721, 3.087], [0.465, 6.347, 9.582], [13.567, 14.98, 1.539], [0.867, 14.729, 10.584], [11.647, 1.82, 8.768], [7.8, 7.661, 12.897], [9.635, 10.861, 11.53], [1.457, 2.989, 8.359], [9.983, 7.439, 9.79], [2.898, 9.27, 10.13], [14.123, 12.848, 4.935], [10.415, 4.342, 12.392], [4.985, 3.123, 13.213], [3.987, 6.592, 12.254], [2.595, 0.065, 13.989], [5.332, 14.927, 4.434], [8.049, 10.615, 7.153], [1.913, 0.144, 3.312]], "Te": [[13.656, 10.821, 1.079], [7.106, 8.615, 1.074], [4.422, 4.97, 6.835], [9.642, 3.706, 5.125], [9.889, 14.956, 2.703], [10.241, 12.05, 8.864], [0.017, 8.767, 12.394], [10.472, 13.536, 6.287], [5.527, 11.213, 5.82], [1.789, 6.009, 0.17], [10.355, 1.556, 0.543], [8.143, 4.481, 11.154], [4.586, 12.446, 1.384], [12.95, 14.749, 6.218], [4.374, 5.24, 10.094], [9.621, 8.092, 4.37], [2.371, 11.247, 8.535], [7.179, 13.786, 1.937], [11.416, 6.99, 11.949], [0.039, 3.605, 2.064], [12.947, 3.873, 14.181], [12.348, 9.818, 11.877], [11.837, 9.566, 5.088], [12.506, 13.14, 10.025], [10.977, 7.203, 1.439], [10.712, 9.662, 0.191], [1.512, 8.377, 1.534], [11.353, 0.283, 11.29], [13.732, 9.604, 8.778], [13.366, 2.043, 3.625], [7.49, 12.915, 14.245], [12.541, 7.67, 7.162], [13.608, 3.827, 6.371], [7.008, 2.859, 1.875], [1.961, 3.904, 4.028], [13.697, 13.423, 14.301], [14.301, 2.381, 12.254], [11.76, 5.451, 4.959], [5.849, 4.482, 4.446], [8.342, 8.151, 6.883], [2.803, 7.835, 4.493], [0.655, 5.852, 5.445], [7.259, 3.781, 14.169], [8.227, 0.53, 6.772], [0.767, 9.806, 6.878], [14.043, 8.568, 2.958], [10.637, 11.68, 2.158], [4.432, 7.711, 6.808], [13.297, 5.093, 9.07], [11.029, 13.673, 13.759], [14.021, 6.571, 14.072]]}}, "structure_relaxed_by_dft": {"cubic_cell_side_angstrom": 15.013, "positions_angstrom": {"Ge": [[0.033, 13.734, 3.396], [2.395, 0.967, 8.981], [3.516, 13.527, 3.597], [4.981, 1.02, 14.0], [5.624, 8.236, 12.167], [4.911, 6.473, 3.276], [3.136, 10.654, 12.185], [3.124, 14.425, 11.539], [8.453, 9.004, 11.091], [1.659, 4.409, 10.346], [4.863, 0.05, 6.602], [9.499, 2.194, 8.374]], "Se": [[4.591, 9.656, 13.794], [8.079, 2.079, 10.291], [9.334, 4.453, 7.648], [2.496, 0.259, 6.746], [4.427, 0.902, 10.2], [6.124, 1.931, 7.175], [4.359, 12.428, 11.177], [8.617, 6.204, 1.449], [6.25, 9.249, 10.113], [6.336, 8.438, 3.425], [3.029, 11.866, 5.211], [0.743, 11.775, 2.217], [9.491, 3.248, 2.094], [6.706, 0.091, 12.685], [5.571, 13.086, 7.743], [1.489, 3.128, 12.356], [4.586, 5.727, 1.122], [5.514, 1.159, 1.26], [1.174, 11.476, 13.211], [8.074, 11.291, 1.53], [0.375, 6.337, 9.667], [13.17, 14.772, 2.394], [1.04, 14.571, 10.366], [11.734, 1.767, 9.043], [7.786, 7.53, 12.878], [9.429, 10.974, 11.832], [1.455, 3.066, 8.418], [10.023, 7.69, 9.818], [2.748, 9.162, 10.373], [14.619, 12.846, 5.581], [10.164, 4.385, 12.115], [4.701, 3.291, 13.365], [3.864, 6.666, 12.362], [2.848, 14.963, 13.813], [5.311, 14.961, 4.282], [8.032, 10.975, 7.32], [1.859, 0.194, 3.24]], "Te": [[13.413, 11.199, 1.264], [7.227, 8.232, 1.011], [4.82, 5.341, 7.166], [9.663, 3.959, 5.085], [9.292, 0.193, 2.702], [10.339, 12.129, 9.122], [14.928, 9.176, 13.373], [10.822, 13.488, 6.549], [5.589, 11.425, 5.795], [1.505, 5.603, 14.874], [10.311, 1.06, 0.221], [7.976, 4.561, 10.742], [4.13, 12.253, 1.426], [13.299, 14.639, 6.816], [4.164, 5.19, 10.279], [9.564, 8.598, 4.296], [2.478, 11.095, 8.655], [6.574, 13.659, 1.581], [11.197, 6.844, 11.953], [14.796, 3.559, 2.024], [12.844, 3.635, 14.002], [12.402, 9.854, 12.377], [11.978, 9.73, 5.028], [12.55, 13.172, 10.383], [11.863, 7.526, 1.176], [10.934, 9.734, 14.819], [1.444, 7.954, 1.32], [11.28, 0.413, 11.286], [13.568, 9.726, 8.771], [13.023, 2.022, 3.552], [7.413, 12.955, 14.022], [12.57, 7.801, 7.022], [13.658, 3.909, 6.622], [7.054, 4.063, 1.565], [1.775, 3.795, 3.926], [13.519, 13.184, 14.318], [14.196, 1.926, 12.177], [12.051, 5.326, 4.847], [5.743, 4.435, 4.688], [8.472, 8.576, 6.824], [2.866, 7.816, 4.406], [0.98, 5.907, 5.466], [7.117, 3.988, 13.611], [8.473, 0.45, 6.73], [0.811, 9.521, 7.188], [13.992, 8.296, 2.779], [9.927, 12.537, 2.845], [4.581, 7.995, 6.737], [13.182, 5.208, 9.12], [10.775, 13.556, 14.084], [14.233, 5.917, 13.252]]}}, "structure_as_vasp_had_left_it": {"cubic_cell_side_angstrom": 14.984, "positions_angstrom": {"Ge": [[0.069, 13.658, 3.021], [2.512, 1.011, 9.064], [3.518, 13.347, 3.756], [5.135, 1.308, 14.212], [5.618, 8.341, 12.129], [4.746, 6.543, 3.147], [3.114, 10.738, 12.127], [3.258, 14.615, 11.718], [8.448, 8.981, 10.987], [1.738, 4.453, 10.394], [4.897, 14.976, 6.632], [9.56, 2.088, 8.298]], "Se": [[4.552, 9.755, 13.779], [8.22, 1.927, 10.278], [9.384, 4.373, 7.669], [2.529, 0.215, 6.852], [4.557, 1.036, 10.276], [6.135, 1.917, 7.146], [4.373, 12.55, 11.151], [8.696, 6.425, 1.124], [6.228, 9.408, 10.096], [6.269, 8.427, 3.326], [2.897, 11.826, 5.45], [0.868, 11.897, 1.671], [9.407, 3.297, 2.097], [6.936, 0.139, 13.095], [5.614, 13.048, 7.86], [1.552, 3.288, 12.457], [4.455, 5.8, 0.969], [5.527, 1.629, 1.558], [1.012, 11.434, 12.924], [8.119, 11.473, 2.873], [0.282, 6.273, 9.786], [13.313, 14.84, 1.916], [1.165, 14.683, 10.561], [11.827, 1.6, 8.769], [7.757, 7.585, 12.817], [9.544, 10.885, 11.766], [1.559, 3.088, 8.465], [9.943, 7.605, 9.716], [2.852, 9.25, 10.277], [14.445, 12.584, 5.079], [10.333, 4.303, 12.099], [4.828, 3.435, 13.248], [3.816, 6.809, 12.306], [3.076, 0.069, 14.038], [5.402, 14.682, 4.339], [7.968, 10.834, 7.385], [1.958, 0.094, 3.258]], "Te": [[13.442, 10.859, 1.17], [7.185, 8.424, 0.929], [4.437, 5.371, 7.001], [9.62, 3.918, 5.06], [9.493, 0.263, 2.711], [10.392, 12.064, 9.014], [14.959, 9.027, 12.612], [10.697, 13.315, 6.41], [5.459, 11.277, 6.017], [1.681, 5.725, 0.058], [10.274, 1.094, 0.133], [8.149, 4.431, 10.676], [4.237, 11.884, 1.727], [13.237, 14.361, 6.464], [4.216, 5.327, 10.238], [9.518, 8.454, 4.35], [2.206, 11.226, 8.715], [6.695, 13.164, 1.512], [11.239, 6.918, 11.873], [14.859, 3.573, 1.972], [12.842, 3.708, 14.012], [12.201, 9.865, 12.274], [11.919, 9.596, 5.197], [12.644, 13.07, 10.24], [11.27, 7.469, 1.669], [10.892, 9.6, 14.961], [1.324, 8.114, 1.394], [11.399, 0.378, 11.134], [13.541, 9.248, 9.046], [13.027, 1.99, 3.371], [6.245, 12.748, 13.643], [12.543, 7.514, 7.079], [13.72, 3.81, 6.522], [6.973, 3.884, 1.527], [1.82, 3.725, 3.934], [13.309, 13.016, 14.162], [14.245, 2.076, 12.167], [12.042, 5.218, 4.773], [5.634, 4.546, 4.638], [8.298, 8.412, 6.888], [2.659, 7.885, 4.158], [0.853, 5.875, 5.324], [7.316, 3.957, 13.475], [8.436, 0.446, 6.594], [0.607, 9.607, 7.218], [13.855, 8.511, 3.098], [10.403, 12.616, 2.587], [4.42, 8.063, 6.719], [13.197, 4.947, 9.126], [10.654, 13.655, 13.818], [13.991, 6.229, 13.912]]}}, "notes_on_the_results": {"why_null": "Values of hse06_gap_between_levels_at_gamma_ev that aren't known to be sound are left out. Values of youngs_modulus_gpa, bulk_modulus_gpa and shear_modulus_gpa that aren't known to be sound are left out."}, "run_times": ["melt and quench on a learned NEP in LAMMPS, and an anneal on PET-MAD-S 1.6, 6 runs (100 atoms): 850 to 1,045 s each on 4 vCPUs (AMD EPYC).", "r²SCAN+rVV10 relaxation in our DFT code, 6 runs (100 atoms): 131 to 306 s each on 8 vCPUs (AMD EPYC, Intel Xeon).", "r²SCAN optical spectrum and HSE06 levels in our DFT code, 6 runs (100 atoms): 129 to 183 s each on 16 vCPUs (AMD EPYC)."]}